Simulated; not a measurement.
{"formula": "Th(TeO3)2", "space_group": "P2_1/c", "property": "orbital make-up of the electronic states", "method": {"name": "r²SCAN, with Löwdin's projections of the states", "program": "our DFT code", "known_error": "In our tests on 61 crystals, our DFT code and VASP agreed within 0.05 eV on a centre and 1 point on a share nine times in ten, but another choice of orbitals often changes a share by 10 to 60% of itself, and typically moves a centre by 0.1 eV, or by 0.3 for an early metal's d and 0.7 for a metal's p."}, "notes": ["Our DFT code projects the states on free atoms' orbitals, made orthogonal by Löwdin's method, and our own script averages over energy, so counts and shares are approximate.", "A shell's centre is the mean energy of the middle 80% of its filled states, over all its element's atoms, and its marks are the means around their 10% and 90% points. Its count includes its share of the bonds, so a formally empty shell has one too.", "What a shell has below the lowest energy that is counted, as in the 2s bands of N, O and F, is left out, so its count can be short.", "Energies are from the valence-band top, and states are counted down to −12 eV, or −17 for Te 5s. A shell may have gaps between its marks, so its centre is a mean and needn't be a level. Weight in a distant band can pull a mark far out, and the centre too.", "The shares of the highest filled and the lowest empty state are means over any states that are degenerate with them. Those within 0.3 eV can differ, since a flatter band nearby can outweigh that state.", "In reality the 5f states of Th are much changed by spin–orbit coupling and by correlation, which are left out, so their figures are only a rough guide.", "The rest of the states lies in shells that aren't named, such as most elements' outer s, or in no orbital, as between the atoms. Most metals' empty p shells aren't projected on, so their neighbours' counts and shares take in part of that weight.", "The d shell of Th is wide enough to take in part of the neighbours' states, so its weight in the filled states can be too high.", "The f shell of Th is empty in the free atom, so its count is mixed in from other states, and its weight in the filled states depends much on the projection.", "r²SCAN puts the empty f levels of Th too low, so their share of the lowest empty states can be too high.", "These states are calculated without spin–orbit coupling, which would split Te 5p, Th 5f and Th 6d.", "The remaining notes are on the crystal's structure and ground state.", "The gap in r²SCAN is typically 20 to 30% too narrow, by our tests."], "structure": {"cell": {"a": 7.228, "b": 11.294, "c": 8.701, "beta": 124.44}, "sites": [["Th", "4e", 0.2497, 0.0928, 0.0086], ["Te", "4e", 0.2231, 0.074, 0.4576], ["Te", "4e", 0.3014, 0.7222, 0.5654], ["O", "4e", 0.0306, 0.0194, 0.707], ["O", "4e", 0.0716, 0.2192, 0.3967], ["O", "4e", 0.1147, 0.5979, 0.5473], ["O", "4e", 0.3468, 0.0984, 0.3182], ["O", "4e", 0.4625, 0.7478, 0.3205], ["O", "4e", 0.4926, 0.5994, 0.5838]], "relaxed_in": "r²SCAN", "starting_structure": "a calculated one from the Materials Project"}, "values": {"filled_shells": {"Th 6d": {"electrons_per_atom": 1.3, "centre_eV": -3.27, "lower_mark_eV": -5.9, "upper_mark_eV": -1.3}, "Th 5f": {"electrons_per_atom": 0.6, "centre_eV": -2.1, "lower_mark_eV": -4.8, "upper_mark_eV": -0.6}, "Te 5s": {"electrons_per_atom": 1.4, "centre_eV": -7.74, "lower_mark_eV": -10.1, "upper_mark_eV": -0.7}, "Te 5p": {"electrons_per_atom": 1.9, "centre_eV": -3.85, "lower_mark_eV": -5.2, "upper_mark_eV": -1.0}, "O 2p": {"electrons_per_atom": 4.9, "centre_eV": -2.23, "lower_mark_eV": -5.0, "upper_mark_eV": -0.7}}, "shares_within_0.3_eV_of_the_valence_band_top_percent": {"O 2p": 71, "Te 5s": 11, "Te 5p": 10, "Th 5f": 2, "Th 6d": 1, "the rest": 4}, "shares_within_0.3_eV_of_the_conduction_band_bottom_percent": {"Te 5p": 56, "O 2p": 17, "Th 5f": 6, "Th 6d": 5, "Te 5s": 1, "the rest": 15}, "shares_of_the_highest_filled_state_percent": {"O 2p": 68, "Te 5p": 13, "Te 5s": 13, "Th 5f": 1, "Th 6d": 1, "the rest": 4}, "shares_of_the_lowest_empty_state_percent": {"Te 5p": 59, "O 2p": 15, "Th 6d": 6, "Th 5f": 4, "Te 5s": 1, "the rest": 15}}, "ground_state": {"method": "r²SCAN", "program": "our DFT code", "energy_above_hull_meV_per_atom": 0, "magnetic_order": "none"}, "run_times": {"this_property": ["Our DFT code, r²SCAN single point with density of states (36 atoms, 48 k-points, 320-point k-mesh for the density of states): 1.9 min on 16 vCPUs (AMD EPYC)."]}}